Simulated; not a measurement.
{"formula": "RbYbSb", "space_group": "P4/nmm", "property": "a calculation that gave no result", "of": {"calculation": "an absorption spectrum with spin–orbit coupling", "settings": {"gap": "HSE06", "wavelength": 589, "thickness": 500}}, "method": {"name": "an absorption spectrum with spin–orbit coupling, for the crystal as relaxed in r²SCAN+rVV10", "program": "dft"}, "notes": ["The remaining notes are on the crystal's structure and ground state.", "r²SCAN binds trivalent Yb too weakly, by about 0.6 eV for each Yb atom beyond its usual error, and divalent YbCl₂ by 0.4, in our tests against measurement. It also puts Yb's filled 4f levels too high, which narrows the gap of a compound of divalent Yb or closes it.", "The ground state's two gaps alone don't show whether spin–orbit coupling has inverted the bands.", "With spin–orbit coupling a gap in r²SCAN+rVV10 is usually too narrow, unless the bands are inverted, so it needn't be nearer the real one than the gap without."], "caution": "The crystal's structure or ground state is in some doubt; see the notes after the results.", "structure": {"origin_choice": 2, "cell": {"a": 5.262, "c": 8.531}, "sites": [["Rb", "2c", 0.25, 0.25, 0.3655], ["Yb", "2a", 0.75, 0.25, 0], ["Sb", "2c", 0.25, 0.25, 0.8019]], "relaxed_in": "r²SCAN+rVV10", "starting_structure": "a calculated one from the Open Quantum Materials Database"}, "ground_state": {"method": "r²SCAN+rVV10", "program": "dft", "energy_above_hull_meV_per_atom": 0, "magnetic_order": "none"}, "notes_on_the_results": {"notes": ["With spin–orbit coupling r²SCAN's bands have no gap, against 0.22 eV without it, and a metal's spectrum with the coupling hasn't been set up here.", "The remaining notes are on the crystal's structure and ground state.", "In r²SCAN+rVV10, a gap as narrow as this crystal's is often half the real one, or less."]}, "run_times": {"this_calculation": ["r²SCAN single point, 2 runs (6 atoms): 8 s (36 k-points) and 14 s (150 k-points) on 4 vCPUs (Intel Xeon).", "r²SCAN single point with band energies, 2 runs (6 atoms, 100 k-points): 22 s (bands at 39 k-points) and 27 s (bands at 80 k-points) on 4 vCPUs (Intel Xeon).", "r²SCAN+SOC single point with band energies (6 atoms, 64 k-points, with a search for the band edges over many further k-points): 6 s on 16 vCPUs (AMD EPYC).", "Together these used 6.3 vCPU-minutes."]}}